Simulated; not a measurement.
{"material": "GaN with Li on 2.08% of the cation sites and Zr on 4.17% of the cation sites, stress-free", "wanted": "its permittivity, stiffness and piezoelectric constants", "series": ["GaN with 1 Li on cation sites and 2 X on cation sites, in a cell of 48 formula units, stress-free: the element X changes", "GaN with n Li on cation sites and 2n Zr on cation sites, in a cell of 48 formula units, stress-free: the number n changes"], "method": "Plane-wave PAW DFT in our DFT code, at 0 K, in a neutral periodic cell of 48 formula units, Ga45Zr2LiN48, with a smooth cutoff centred at 570 eV (510 in HSE06). Structures were searched with the learned potential PET-MAD, and relaxed on the forces of r²SCAN+rVV10. The cations are in one fixed quasi-random arrangement. The cell's a and c are relaxed, and it keeps its hexagonal shape. Values in r²SCAN, PBEsol, LDA and HSE06 are each relaxed again in that functional, on its own lattice. Gaps are between the last filled and the first empty level on four k-points that include Γ, after a search for lower electronic states. Optical permittivities and Born charges are by perturbation theory, on k-points that our DFT code refines. The ions' harmonic response, the stiffness and the Berry phases are by finite differences on a shifted 2×2×2 k-mesh, and in HSE06 on those four points.", "definitions": "Permittivities are relative and at fixed strain, stiffnesses are at fixed field, and piezoelectric constants are the proper ones. All are those of one domain, with no part from moving walls, hopping defects or a change of phase. Axis 3 is c, from a cation to the anion that it bonds along c, and the tensors are averaged about it. d33f = e33/C33 and e31f = e31 − e33·C13/C33 are a clamped film's, kt² = e33²/(e33² + ε₀·ε33·C33), and the sound speed is the longitudinal one at open circuit. The effective polar frequency is that at which one vibration with all the Born charges' strength would give the ions' part of the permittivity. The shifts are means along axis 3, for a field or a strain along it, and linearity is tested only there. Coordinations are Hoppe's effective ones.", "known_errors": ["Mean errors of r²SCAN+rVV10 against measurements at room temperature, with marks that were set beforehand: undoped wurtzites' stiffness, 5% on 15 values (mark 10%); undoped wurtzites' piezoelectric constants, 17% on 6 values (mark 20%); undoped wurtzites' static permittivity, 8% on 5 values (mark 15%); d33 in wurtzite alloys other than AlScN, 57% on 4 values (mark 30%), which misses; their gain in d33, 37% on 6 changes with doping (mark 50%); wurtzites' optical permittivity, 12% on 11 values (mark 10%) and 37% on 5 changes with doping (mark 50%), which misses.", "For GaN alone, the sizes were off by these amounts: static permittivity +0 to +1% (2 values); stiffness −2 to +5% (5 values); optical permittivity +1% (1 value).", "Most alloys' measured values are films' or resonators', and laboratories differ by up to about half, so that error may not all be the method's. Strained films, GaN's piezoelectric constants and hosts other than AlN, GaN and ZnO weren't checked against measurements.", "Against denser k-meshes, in three alloys, the semilocal permittivities, stiffnesses and e33 moved by 0.2% at most, and the shears' e by under 2%.", "In 8 polar cells VASP, along our DFT code's patterns of shifts, differed on average by 12.6% in the ions' part of ε33, 1.2% in e33 and 0.3% in C33.", "In 12 nitride alloys, the standard deviation between two or three quasi-random arrangements was 0 to 8% in e33, 1 to 12% in d33f and 0 to 5% in ε33."], "phases": {"wurtzite": {"static_permittivity_33": {"r²SCAN+rVV10": 11.26, "r²SCAN": 11.35, "PBEsol": 11.96, "LDA": 11.49, "HSE06": 11.01}, "static_permittivity_11": {"r²SCAN+rVV10": 9.93, "r²SCAN": 10.0, "PBEsol": 10.53, "LDA": 10.14, "HSE06": 9.64}, "optical_permittivity_33": {"r²SCAN+rVV10": 5.69, "r²SCAN": 5.68, "PBEsol": 6.21, "LDA": 6.02, "HSE06": 5.34}, "optical_permittivity_11": {"r²SCAN+rVV10": 5.52, "r²SCAN": 5.51, "PBEsol": 6.01, "LDA": 5.83, "HSE06": 5.19}, "e33_C_per_m2": {"r²SCAN+rVV10": 0.96, "r²SCAN": 0.89, "PBEsol": 0.92, "LDA": 1.0, "HSE06": 0.93}, "e31_C_per_m2": {"r²SCAN+rVV10": -0.46, "r²SCAN": -0.43, "PBEsol": -0.45, "LDA": -0.49, "HSE06": -0.44}, "e15_C_per_m2": {"r²SCAN+rVV10": -0.31, "r²SCAN": -0.28, "PBEsol": -0.29, "LDA": -0.32, "HSE06": -0.29}, "d33_pm_per_V": {"r²SCAN+rVV10": 3.7, "r²SCAN": 3.4, "PBEsol": 3.8, "LDA": 3.8, "HSE06": 3.5}, "d31_pm_per_V": {"r²SCAN+rVV10": -1.8, "r²SCAN": -1.6, "PBEsol": -1.8, "LDA": -1.9, "HSE06": -1.7}, "d15_pm_per_V": {"r²SCAN+rVV10": -3.4, "r²SCAN": -3.1, "PBEsol": -3.4, "LDA": -3.6, "HSE06": -3.1}, "d33f_pm_per_V": {"r²SCAN+rVV10": 2.66, "r²SCAN": 2.49, "PBEsol": 2.71, "LDA": 2.74, "HSE06": 2.6}, "e31f_C_per_m2": {"r²SCAN+rVV10": -0.74, "r²SCAN": -0.68, "PBEsol": -0.72, "LDA": -0.78, "HSE06": -0.7}, "thickness_coupling_kt2_percent": {"r²SCAN+rVV10": 2.5, "r²SCAN": 2.2, "PBEsol": 2.3, "LDA": 2.6, "HSE06": 2.4}, "C33_GPa": {"r²SCAN+rVV10": 361, "r²SCAN": 357, "PBEsol": 341, "LDA": 364, "HSE06": 359}, "C11_GPa": {"r²SCAN+rVV10": 340, "r²SCAN": 337, "PBEsol": 321, "LDA": 341, "HSE06": 343}, "C12_GPa": {"r²SCAN+rVV10": 134, "r²SCAN": 130, "PBEsol": 126, "LDA": 136, "HSE06": 131}, "C13_GPa": {"r²SCAN+rVV10": 103, "r²SCAN": 99, "PBEsol": 98, "LDA": 106, "HSE06": 101}, "C44_GPa": {"r²SCAN+rVV10": 90, "r²SCAN": 91, "PBEsol": 85, "LDA": 89, "HSE06": 94}, "sound_speed_along_c_km_per_s": {"r²SCAN+rVV10": 7.84, "r²SCAN": 7.81, "PBEsol": 7.63, "LDA": 7.78, "HSE06": 7.83}, "gap_eV": {"r²SCAN+rVV10": 1.92, "r²SCAN": 1.91, "PBEsol": 1.46, "LDA": 1.67, "HSE06": 2.79}, "lattice_constants_A": {"r²SCAN+rVV10": [3.197, 5.183], "r²SCAN": [3.204, 5.195], "PBEsol": [3.202, 5.194], "LDA": [3.172, 5.148], "HSE06": [3.205, 5.187]}, "what_explains_them_in_r²SCAN+rVV10": {"c_over_a": 1.621, "mean_u": 0.378, "least_and_most_buckling_of_a_column_A": [0.56, 0.66], "volume_per_cation_site_A3": 22.94, "density_g_per_cm3": 6.03, "by_element": {"Ga": {"coordination": 4.0, "bond_A": 1.946, "bader_charge_e": 1.66, "born_charge_11_33_e": [2.65, 2.78], "shift_against_N_pm_per_MV_per_cm": 0.24, "shift_against_N_pm_per_percent_of_strain": 0.84}, "Zr": {"coordination": 4.0, "bond_A": 2.055, "bader_charge_e": 2.31, "born_charge_11_33_e": [3.76, 4.24], "shift_against_N_pm_per_MV_per_cm": 0.38, "shift_against_N_pm_per_percent_of_strain": 2.56}, "Li": {"coordination": 4.0, "bond_A": 2.028, "bader_charge_e": 0.87, "born_charge_11_33_e": [0.94, 1.02], "shift_against_N_pm_per_MV_per_cm": 0.21, "shift_against_N_pm_per_percent_of_strain": 0.9}, "N": {"coordination": 4.0, "bond_A": 1.952, "bader_charge_e": -1.67, "born_charge_11_33_e": [-2.66, -2.81]}}, "effective_polar_frequency_11_33_per_cm": [547, 512], "ions'_part_of_the_permittivity_33": {"linear": 5.57, "between fields of ±1 MV/cm": 5.57}, "with_the_ions_clamped": {"e33_C_per_m2": -0.88, "C33_GPa": 444}, "ions'_part_of_e33_C_per_m2": {"linear": 1.84, "between strains of ±0.5%": 1.84}}}}, "changes": {"from": "GaN, stress-free", "the wurtzite phase's static permittivity along c": {"r²SCAN+rVV10": 0.72, "r²SCAN": 0.72, "PBEsol": 0.77, "LDA": 0.79, "HSE06": 0.73, "methods_agree_on_the_sign": "yes"}, "the wurtzite phase's e33, in C/m²": {"r²SCAN+rVV10": 0.17, "r²SCAN": 0.16, "PBEsol": 0.17, "LDA": 0.19, "HSE06": 0.16, "methods_agree_on_the_sign": "yes"}, "the wurtzite phase's d33 with its plane clamped, in pm/V": {"r²SCAN+rVV10": 0.7, "r²SCAN": 0.67, "PBEsol": 0.75, "LDA": 0.76, "HSE06": 0.68, "methods_agree_on_the_sign": "yes"}, "the wurtzite phase's thickness coupling kt², in %": {"r²SCAN+rVV10": 0.9, "r²SCAN": 0.8, "PBEsol": 0.8, "LDA": 0.9, "HSE06": 0.8, "methods_agree_on_the_sign": "yes"}, "the wurtzite phase's C33, in GPa": {"r²SCAN+rVV10": -43, "r²SCAN": -42, "PBEsol": -41, "LDA": -45, "HSE06": -42, "methods_agree_on_the_sign": "yes"}}, "r²SCAN+rVV10_structure_of_the_wurtzite_phase": {"cell_A": [[9.592, 0.0, 0.0], [0.0, 11.075, 0.0], [0.0, 0.0, 10.367]], "fractional_positions": {"Ga": "0.9984 0.0003 0.0015; 0.1651 0.2507 0.0009; 0.0003 0.1666 0.2502; 0.1651 0.4185 0.2493; 0.9953 0.0000 0.5002; 0.1634 0.2552 0.5008; 0.9997 0.1669 0.7510; 0.1622 0.4181 0.7516; 0.9991 0.5009 0.0011; 0.1655 0.7480 0.0021; 0.9946 0.6674 0.2484; 0.1621 0.9129 0.2441; 0.9976 0.5005 0.4990; 0.1625 0.7449 0.4994; 0.9989 0.6669 0.7508; 0.1624 0.9151 0.7548; 0.3337 0.9983 0.0040; 0.5011 0.2487 0.0045; 0.3317 0.1700 0.2455; 0.5036 0.4195 0.2498; 0.5035 0.2513 0.4954; 0.3302 0.1641 0.7551; 0.3309 0.5019 0.0044; 0.5010 0.7485 0.0041; 0.3366 0.6692 0.2485; 0.5048 0.9109 0.2443; 0.3301 0.5031 0.4946; 0.5060 0.7438 0.4982; 0.3305 0.6720 0.7511; 0.5027 0.9145 0.7542; 0.6679 0.9995 0.0010; 0.8337 0.2507 0.0016; 0.6682 0.1659 0.2490; 0.8313 0.4172 0.2483; 0.6719 0.9988 0.4997; 0.8337 0.2502 0.4997; 0.6703 0.1617 0.7513; 0.8378 0.4164 0.7517; 0.6699 0.5029 0.0079; 0.8332 0.7502 0.0046; 0.8335 0.9130 0.2481; 0.6722 0.5050 0.4926; 0.8309 0.7489 0.4973; 0.6706 0.6713 0.7499; 0.8351 0.9160 0.7511", "Zr": "0.3329 0.9987 0.4940; 0.5005 0.4173 0.7450", "Li": "0.6676 0.6672 0.2486", "N": "0.0001 0.0021 0.1888; 0.1653 0.2519 0.1885; 0.0012 0.1667 0.4399; 0.1647 0.4186 0.4381; 0.0007 0.0013 0.6888; 0.1676 0.2508 0.6898; 0.0000 0.1669 0.9385; 0.1667 0.4169 0.9392; 0.9994 0.4995 0.1885; 0.1657 0.7471 0.1890; 0.9981 0.6649 0.4384; 0.1563 0.9110 0.4350; 0.9999 0.5003 0.6879; 0.1645 0.7517 0.6882; 0.9999 0.6660 0.9376; 0.1662 0.9163 0.9419; 0.3322 0.0009 0.1953; 0.4999 0.2494 0.1913; 0.3319 0.1767 0.4358; 0.5007 0.4186 0.4441; 0.3318 0.9978 0.6944; 0.4997 0.2387 0.6857; 0.3332 0.1663 0.9421; 0.4989 0.4166 0.9432; 0.3331 0.4998 0.1915; 0.4934 0.7521 0.1855; 0.3327 0.6689 0.4386; 0.5095 0.9122 0.4360; 0.3234 0.5060 0.6849; 0.4992 0.7502 0.6895; 0.3326 0.6662 0.9379; 0.5003 0.9173 0.9404; 0.6677 0.0007 0.1884; 0.8349 0.2481 0.1892; 0.6676 0.1656 0.4385; 0.8346 0.4144 0.4380; 0.6676 0.9977 0.6884; 0.8330 0.2497 0.6888; 0.6667 0.1671 0.9390; 0.8337 0.4164 0.9386; 0.6674 0.4923 0.1888; 0.8401 0.7541 0.1861; 0.6689 0.6670 0.4446; 0.8343 0.9168 0.4380; 0.6770 0.5039 0.6865; 0.8363 0.7523 0.6884; 0.6671 0.6667 0.9373; 0.8335 0.9176 0.9379"}}, "run_times": ["one phase's search with PET-MAD, and its r²SCAN+rVV10 relaxations in our DFT code, 2 runs (96 atoms): 152 to 178 s each on 8 vCPUs (Intel Xeon).", "r²SCAN+rVV10 relaxations and responses to fields and strains, for 1 phase, in our DFT code (96 atoms): 4,606 s on 16 vCPUs (AMD EPYC).", "the phases relaxed again in r²SCAN, in our DFT code, with steps from PET-MAD (96 atoms): 52 s on 8 vCPUs (Intel Xeon).", "r²SCAN relaxations and responses to fields and strains, for 1 phase, in our DFT code (96 atoms): 6,966 s on 16 vCPUs (Intel Xeon).", "the phases relaxed again in PBEsol, in our DFT code, with steps from PET-MAD (96 atoms): 31 s on 8 vCPUs (Intel Xeon).", "PBEsol relaxations and responses to fields and strains, for 1 phase, in our DFT code (96 atoms): 2,381 s on 16 vCPUs (AMD EPYC).", "the phases relaxed again in LDA, in our DFT code, with steps from PET-MAD (96 atoms): 39 s on 8 vCPUs (Intel Xeon).", "LDA relaxations and responses to fields and strains, for 1 phase, in our DFT code (96 atoms): 4,194 s on 16 vCPUs (Intel Xeon).", "HSE06 relaxations and responses to fields and strains, for 1 phase, in our DFT code (96 atoms): 14,612 s on 16 vCPUs (Intel Xeon)."]}